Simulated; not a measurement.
{"reaction": "HfCp(OMe)3 → HfCp(OMe)2 + OMe", "what": "Loss of OMe from (cyclopentadienyl)trimethoxohafnium as a radical, in the gas", "ligands": {"Cp": "cyclopentadienyl", "OMe": "methoxo"}, "about": "Each species is calculated as one uncharged molecule in vacuum, in its lowest form found, whatever its form in a real solid, liquid or vapour. Molecules are chosen to fill series, and some have never been made.", "series": ["Loss of OMe from MCp(OMe)3 as a radical, in the gas", "Loss of X from HfCpX3 as a radical, in the gas", "Loss of OMe from Hf(OMe)3Z as a radical, in the gas", "Loss of OMe from Hf(OMe)ₙCp₄₋ₙ as a radical, in the gas"], "method": {"program": "The DFT code, in Gaussian basis sets, with all electrons and scalar relativity (X2C).", "structures": "Shapes, conformers and spins were searched with the learned potential OrbMol-v2. The lowest few of each spin were then relaxed in PBE0-D3(BJ), which also gave the harmonic vibrations. That used x2c-TZVPPall on C and H, and the energies' basis on other atoms.", "energies": "Single points on those structures, each with a search for lower electronic states, in x2c-TZVPPall (quadruple zeta from K on) with added diffuse functions, and with no counterpoise correction. Open shells are unrestricted, and so is a singlet where that lowers it. Each species has the spin that is lowest in ωB97M-V, which is the main method. ωB97M(2) is a double hybrid. Its second-order term can fail badly for a partly filled d shell, above all in the first row.", "CCSD(T)": "On restricted Hartree–Fock orbitals, in x2c-TZVPPall, plus MP2's change on going to x2c-QZVPPall with added diffuse functions. Hf to Hg instead have cc-pwCVTZ-PP and cc-pwCVQZ-PP, with core potentials. The valence is correlated, with any shells just under it, and the rest is frozen. It isn't extrapolated to a complete basis.", "thermal_terms": "An ideal gas at 1 bar, of rigid rotors with PBE0-D3(BJ)'s unscaled harmonic vibrations. The entropy of modes under about 100 cm⁻¹ is damped by Grimme's formula. Only one conformer counts, so entropies and free energies of floppy molecules are rough. All the methods share these terms, and the spin–orbit shift.", "charges_and_bond_orders": "Intrinsic charges and spin populations come from the DFT code's own form of intrinsic atomic orbitals, and bond orders are Wiberg–Mayer indices in similar orbitals.", "spin_orbit_coupling": "Its shift is that of self-consistent two-component PBE0, in a triple-zeta basis with spin–orbit core potentials on heavy atoms. A light degenerate radical has its first-order lowering instead, and a free F, Cl or Br atom has its hydride's shift plus that lowering (an atom's from the DFT code's built-in PBE atom)."}, "check_against_measurements": "This reaction counts as unchecked, as the check had too few cases like it. On 30 measured transition metals' bond enthalpies (nearly all to F, Cl or methyl, and none of them to Zr or Hf), ωB97M-V is off by a mean of 18 kJ/mol (4.8%), and passes the marks that were set beforehand.", "check_of_the_search": "Of 139 random reactions that were searched again, with 2.5 times the effort and other random starts, 0 of 263 species and 2 of 32 saddles came out over 4 kJ/mol lower. The largest fall in a barrier was 41 kJ/mol (13%). The reaction enthalpies moved by a mean of 0.1 kJ/mol (0.04%). That leaves out 1 whose repeat hadn't ended.", "products_less_reactants": {"enthalpy_at_298_K_kJ_per_mol": {"ωB97M-V": 463.1, "PBE0-D3(BJ)": 443.1, "r²SCAN-D4": 442.7, "ωB97M(2)": 467.4, "CCSD(T)": 476.0}, "agreement": "The 5 values agree on its sign. They span 33 kJ/mol, or 7% of ωB97M-V's.", "its_parts_kJ_per_mol": {"ωB97M-V electronic energy": 476.8, "spin–orbit shift": -0.8, "PBE0-D3(BJ) zero-point energy": -14.1, "heating to 298 K": 1.2}, "PBE0-D3(BJ)_entropy_at_298_K_J_per_mol_K": 173, "ωB97M-V_Gibbs_energy_at_1_bar_kJ_per_mol": {"298 K": 411, "500 K": 374, "700 K": 336}, "D3(BJ)_dispersion's_part_of_PBE0's_value_kJ_per_mol": 12.8}, "the_broken_bond_in_PBE0-D3(BJ)": {"ligand": "OMe", "distances_Å": {"Hf–O": 1.926}, "bond_order": 0.97, "relaxed_force_constant_N_per_m": 342, "ligand's_intrinsic_charge_e": -0.37, "ligand's_Bader_charge_e": -0.67, "electronic_energy_to_part_the_unrelaxed_fragments_kJ_per_mol": 492, "their_relaxation_afterwards_kJ_per_mol": {"the rest": -32, "the ligand": -4}}, "ceilings_on_the_rate": {"method": "A rough ceiling, as no path was searched: the equilibrium constant, times the rate at which the two products would rejoin if every collision of hard spheres 5 Å across did so, and at most kT/h. A barrier to rejoining, a change of spin or the need to line up makes the real rate lower, perhaps by powers of ten. It's the forward rate alone, in the high-pressure limit, so a small molecule at a reactor's pressure can be far slower, and a surface far faster. The rates aren't checked against measurements, and an error of 10 kJ/mol changes one 8-fold at 300 °C. The methods share their entropies, whose error can be tenfold too, and isn't in the spread.", "200 °C": {"log10_of_the_rate_per_s": {"ωB97M-V": -32.0, "PBE0-D3(BJ)": -29.8, "r²SCAN-D4": -29.7, "ωB97M(2)": -32.4, "CCSD(T)": -33.4}, "spread_across_methods_in_powers_of_ten": 3.7, "in_ωB97M-V": {"set_by": "the products' parting", "ΔH_kJ_per_mol": 462, "log10_of_the_prefactor_of_exp(−ΔH/RT)_per_s": 19.0}}, "300 °C": {"log10_of_the_rate_per_s": {"ωB97M-V": -23.0, "PBE0-D3(BJ)": -21.2, "r²SCAN-D4": -21.2, "ωB97M(2)": -23.4, "CCSD(T)": -24.2}, "spread_across_methods_in_powers_of_ten": 3.0, "in_ωB97M-V": {"set_by": "the products' parting", "ΔH_kJ_per_mol": 461, "log10_of_the_prefactor_of_exp(−ΔH/RT)_per_s": 19.0}}, "400 °C": {"log10_of_the_rate_per_s": {"ωB97M-V": -16.7, "PBE0-D3(BJ)": -15.2, "r²SCAN-D4": -15.1, "ωB97M(2)": -17.0, "CCSD(T)": -17.7}, "spread_across_methods_in_powers_of_ten": 2.6, "in_ωB97M-V": {"set_by": "the products' parting", "ΔH_kJ_per_mol": 460, "log10_of_the_prefactor_of_exp(−ΔH/RT)_per_s": 19.0}}}, "species": [{"species": "HfCp(OMe)3", "name": "(cyclopentadienyl)trimethoxohafnium", "formula": "C8H14HfO3", "spin": "singlet", "starts_relaxed": {"by the learned potential": 32, "by DFT, until clearly higher": 1}, "in_PBE0-D3(BJ)": {"bonds_to_the_centre": [{"ligand": "Cp", "count": 1, "binds": "by 5 of its 5 possible donor atoms", "distances_Å": {"Hf–C": [2.511, 2.52, 2.52, 2.521, 2.522]}, "sum_of_those_bonds'_orders": 1.04, "ligand's_intrinsic_charge_e": -0.39}, {"ligand": "OMe", "count": 3, "distances_Å": {"Hf–O": 1.926}, "bond_order": 0.97, "relaxed_force_constant_N_per_m": 342, "ligand's_intrinsic_charge_e": -0.37}], "angles_degrees": {"Cp–Hf–O": [112, 114], "O–Hf–O": [105]}, "centre's_charge_e": {"intrinsic": 1.5, "Bader": 2.56}, "dipole_moment_D": 1.31, "highest_filled_level_eV": -6.97, "orbital_gap_eV": 6.74, "zero_point_energy_kJ_per_mol": 546.5, "entropy_at_298_K_J_per_mol_K": 551, "strongest_harmonic_infrared_bands_[cm⁻¹,km/mol]": [[484, 159], [819, 184], [1221, 1300], [2986, 388], [3045, 184]], "atoms_Å": "Hf 0.000 0.000 0.000; C 1.852 -1.470 -0.877; C 0.729 -2.304 -0.716; C -0.260 -1.889 -1.635; C 0.261 -0.805 -2.374; C 1.562 -0.540 -1.903; H 2.767 -1.517 -0.306; H 0.630 -3.102 0.004; H -1.243 -2.321 -1.748; H -0.258 -0.255 -3.144; H 2.217 0.244 -2.251; C 2.613 1.660 0.973; O 1.351 1.137 0.770; H 3.360 1.176 0.329; H 2.929 1.524 2.014; H 2.629 2.734 0.755; C -2.207 1.845 -1.548; O -1.334 1.195 -0.699; H -2.155 1.438 -2.567; H -1.975 2.915 -1.601; H -3.241 1.741 -1.199; C -1.332 -1.850 2.335; O -0.844 -0.870 1.494; H -2.417 -1.754 2.457; H -0.874 -1.775 3.328; H -1.126 -2.855 1.945"}}, {"species": "HfCp(OMe)2", "name": "(cyclopentadienyl)dimethoxohafnium", "formula": "C7H11HfO2", "spin": "doublet", "⟨S²⟩_in_ωB97M-V": 0.752, "starts_relaxed": {"by the learned potential": 32, "by DFT, until clearly higher": 2}, "in_PBE0-D3(BJ)": {"bonds_to_the_centre": [{"ligand": "Cp", "count": 1, "binds": "by 5 of its 5 possible donor atoms", "distances_Å": {"Hf–C": [2.479, 2.479, 2.48, 2.531, 2.531]}, "sum_of_those_bonds'_orders": 1.16, "ligand's_intrinsic_charge_e": -0.42}, {"ligand": "OMe", "count": 2, "distances_Å": {"Hf–O": 1.911}, "bond_order": 1.04, "relaxed_force_constant_N_per_m": 398, "ligand's_intrinsic_charge_e": -0.34}], "angles_degrees": {"Cp–Hf–O": [121, 125], "O–Hf–O": [113]}, "centre's_charge_e": {"intrinsic": 1.1, "Bader": 2.0}, "centre's_intrinsic_spin_population": 0.99, "dipole_moment_D": 0.06, "highest_filled_level_eV": -4.12, "orbital_gap_eV": 3.12, "zero_point_energy_kJ_per_mol": 437.0, "entropy_at_298_K_J_per_mol_K": 491, "strongest_harmonic_infrared_bands_[cm⁻¹,km/mol]": [[484, 97], [1224, 687], [1250, 257], [3003, 258], [3066, 83]], "atoms_Å": "Hf 0.000 0.000 0.000; C -2.181 0.699 -0.947; C -2.447 0.192 0.347; C -2.147 -1.190 0.349; C -1.756 -1.546 -0.965; C -1.777 -0.390 -1.759; H -2.322 1.716 -1.276; H -2.770 0.771 1.199; H -2.256 -1.866 1.183; H -1.455 -2.532 -1.287; H -1.495 -0.329 -2.799; C 2.417 -1.209 -1.866; O 1.490 -0.645 -1.006; H 1.933 -1.883 -2.583; H 3.162 -1.785 -1.307; H 2.943 -0.432 -2.430; C 0.811 1.803 2.632; O 0.514 1.037 1.518; H 1.216 1.178 3.433; H -0.085 2.306 3.012; H 1.555 2.569 2.389"}}, {"species": "OMe", "name": "methoxyl radical", "formula": "CH3O", "smiles": "C[O]", "spin": "doublet", "⟨S²⟩_in_ωB97M-V": 0.754}], "run_times": ["search over shapes, conformers and spins, with the learned potential OrbMol-v2, 3 runs (5 to 26 atoms): 16 to 269 s each on 4 vCPUs (AMD EPYC).", "PBE0-D3(BJ) relaxations and vibrations, in the DFT code (26 atoms): 357 s on 16 vCPUs (AMD EPYC).", "single points in four functionals, with PBE0's charges and bond orders, in the DFT code (26 atoms): 227 s on 16 vCPUs (AMD EPYC).", "PBE0-D3(BJ) relaxations and vibrations, in the DFT code (21 atoms): 1,458 s on 8 vCPUs (AMD EPYC).", "single points in four functionals, with PBE0's charges and bond orders, in the DFT code (21 atoms): 436 s on 8 vCPUs (AMD EPYC).", "PBE0-D3(BJ) relaxations and vibrations, in the DFT code (5 atoms): 26 s on 4 vCPUs (AMD EPYC).", "single points in four functionals, with PBE0's charges and bond orders, in the DFT code (5 atoms): 17 s on 4 vCPUs (AMD EPYC).", "PBE0 single points without and with spin–orbit coupling, in the DFT code, 2 runs (21 to 26 atoms): 46 to 203 s each on 8 vCPUs (AMD EPYC).", "CCSD(T) in a triple-zeta basis, and MP2 in a quadruple-zeta one, in the DFT code, 2 runs (21 to 26 atoms): 54 to 67 s each on one H200.", "PBE0 single points without and with spin–orbit coupling, in the DFT code (5 atoms): 7 s on 4 vCPUs (AMD EPYC).", "CCSD(T) in a triple-zeta basis, and MP2 in a quadruple-zeta one, in the DFT code (5 atoms): 16 s on 4 vCPUs (AMD EPYC).", "PBE0-D3(BJ) single points of the two unrelaxed fragments, in the DFT code (21 atoms): 41 s on 8 vCPUs (AMD EPYC)."]}